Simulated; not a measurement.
{"formula": "Bi2O3", "space_group": "Pccn", "property": "point defect", "of": {"defect": "F on O's site", "site": ["O", "4c", 0.25, 0.25, 0.4902]}, "method": {"name": "r²SCAN supercell at one k-point, searched from several starting structures in PBEsol, corrected for its size, and set against HSE06's band edges", "program": "VASP 6.6.1, with our DFT code for the band edges and the permittivity, and pydefect 0.10.1 for the correction", "known_error": "Twenty donors' levels were 0.15 eV from measured ones on average, but the seven deeper than 0.1 eV were 0.4 off and the worst 1.4; formation energies were 0.5 eV off for Schottky and Frenkel pairs, nearly all in halides, and a like calculation of neutral oxygen vacancies was 0.8 eV off."}, "notes": ["Charges from +1 to −1 were calculated, in a supercell of 80 atoms whose images lie 11.2 Å apart. There, at one mean-value k-point, away from Γ, VASP relaxed eleven defect structures with PBEsol, and then, with r²SCAN, the best at each charge that the defect held. A relaxation stops, often at its first step in the second functional, once it is predicted to gain under 4 meV more in the first or 8 meV in the second, and that gain is counted. One that runs out of steps may have up to 50 meV left. The size correction (after Kumagai and Oba) uses a static permittivity of 15 to 63 by axis. Of two sites it is on the one that is lowest at a charge of +1, by 0.35 eV in PBEsol. Its other charges were started only there, and on another site its levels may differ.", "Only the nearest neighbours are listed, so longer bonds may be left out. In such a compound of Bi, HSE06's gap may be too wide as well as too narrow, and the levels' depths err with it. The edges' error also passes into the formation energies of charged states, and of those with a shallow or localised carrier."], "caution": "Some of these results are doubtful; see the notes after them.", "structure": {"cell": {"a": 5.118, "b": 12.689, "c": 5.602}, "sites": [["Bi", "8e", 0.0418, 0.1261, 0.1823], ["O", "4c", 0.25, 0.25, 0.4902], ["O", "8e", 0.1256, 0.0575, 0.8343]], "relaxed_in": "r²SCAN", "starting_structure": "a measured one from the Crystallography Open Database"}, "values": {"host_band_gap_eV": 3.27, "stable_charges": [1, -1], "transition_levels": [{"charges": "+1/-1", "above_valence_band_eV": 3.11, "below_conduction_band_eV": 0.17}], "formation_energy_with_fermi_level_at_valence_band_top_eV": {"+1": -1.97, "-1": 4.24}, "formation_energy_with_fermi_level_in_mid_gap_eV": -0.33, "growth_for_these_energies": {"favours_the_defect": "most", "chemical_potentials_from_elements_at_0_K_eV": {"F": -3.7, "O": -2.13}, "in_equilibrium_with": ["elemental Bi", "solid BiOF from the Materials Project"]}}, "ground_state": {"method": "r²SCAN", "program": "our DFT code", "energy_above_hull_meV_per_atom": 0, "magnetic_order": "none"}, "notes_on_the_results": {"notes": ["Aligned by the mean electrostatic potential, HSE06's valence-band top lies 0.44 eV below r²SCAN's, and its conduction-band bottom 0.17 eV above r²SCAN's, whose gap is 2.67 eV with the supercell's settings. These values leave out spin–orbit coupling, which narrows the ground state's gap by 0.09 eV. Unless it is said below, a deep level stays put while those edges move, so its depth changes by that edge's shift.", "The level (+1/−1) takes more than one electron at once (negative U), and there the charge 0 lies 0.15 eV higher by a hydrogen-like estimate.", "At a charge of +1, it has 4 Bi at 2.36 to 2.68 Å and 4 O at 2.68 to 2.82 Å, where O had 4 Bi at 2.18 to 2.57 Å and 4 O at 2.67 to 2.80 Å. At a charge of −1, it has 3 Bi at 2.30 to 2.51 Å and 1 O at 2.61 Å, where O had 4 Bi at 2.18 to 2.57 Å and 1 O at 2.67 Å (of which 1 Bi is now 2.86 Å away), and lies 0.5 Å off the site, and one O atom has moved 1.2 Å off its site.", "F₂ and O₂ are taken as no richer than at 1000 K and 1 bar, and all else is at 0 K. With the Fermi level less than 1.97 eV above the valence-band top its energy is below zero, so it would form until it had pushed the Fermi level back.", "Another form of this crystal is 3 meV per atom lower, so this one may be unstable to a distortion that this supercell can't hold.", "The remaining notes are on the crystal's structure and ground state.", "Without spin–orbit coupling, a wide gap in r²SCAN of an oxide of Bi is typically within about 10% of the measured edge of absorption."]}, "run_times": {"this_property": ["Our DFT code, r²SCAN single point (20 atoms, 24 k-points): 14 s on 4 vCPUs (AMD EPYC).", "Our DFT code, HSE06 single point (20 atoms, 24 k-points): 51 s on 16 vCPUs (AMD EPYC).", "Our DFT code, r²SCAN single point with band energies (20 atoms, 64 k-points, bands at 4 k-points): 18 s on 4 vCPUs (AMD EPYC).", "Our DFT code, r²SCAN DFPT Γ-point phonons, permittivity and Born charges with their ground state (20 atoms, 48 k-points, further k-points of its own for the field's response): 1.7 min on 16 vCPUs (AMD EPYC).", "Our DFT code, r²SCAN DFPT Γ-point phonons with their ground state (20 atoms, 168 k-points): 2.4 min on 16 vCPUs (AMD EPYC).", "pydefect, finite-size charge corrections, 16 runs: 2 to 7 s each on 4 vCPUs, summing to 48 s.", "Its runs, timed or not, include those on the perfect crystal, and any on an element, but not those behind its hull of competing phases."]}}